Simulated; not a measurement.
{"step": "H2* → 2 H*", "covered_by": "(CH3)3CN*, 5 in the cell, or 2.9 a nm²", "face": "Mo(110)", "about": "Part of a network of reactions for the thermal atomic layer deposition of Mo on itself. The slab was cut from the crystal at rev-vdW-DF2's lattice (a = 3.149 Å), and is 6.7 Å thick, with its lowest 50% of atoms held. In rev-vdW-DF2's tests of this slab with Cl, CO and an adatom, a finer k-mesh than the energies' moved an energy of adsorption by up to 0.03 eV (1.5%), a wider cell (where the site was the same) by 0.02 eV (0.8%), and more held layers by 0.02 eV (0.9%), where the percentages are of those energies' mean size. ", "method": "Plane-wave PAW DFT in our DFT code. rev-vdW-DF2 made the structures and vibrations, from starts that learned potentials proposed, and r²SCAN+rVV10, optB88-vdW and RPBE are single points on those structures. optB88-vdW is close kin to rev-vdW-DF2, so their agreement shows little. RPBE has no dispersion, so it binds large fragments too weakly, to the slab and to each other. A star marks what is adsorbed. Energies are electronic, with no zero-point energy unless they say so. PET-MAD ran with D3 dispersion. The slab is Mo100, with its lowest 50 atoms held, in a cell of 1.75 nm² by 25 Å, with a dipole correction. Its k-mesh is 2×2 shifted for structures and 3×3 for energies, which are extrapolated from a Gaussian smearing of 0.2 eV. Each energy had a search for lower electronic states. rev-vdW-DF2's also tested for a magnet, and the other methods have spin only where it found one. In a bond or a structure the slab's atoms are marked (s) and the layer's (l), and z is from the slab's highest atom under the layer alone. Atoms count as bonded within 1.22 times the sum of their covalent radii plus 0.1 Å, and hollows of different stacking aren't told apart. Wavenumbers are with the slab held still, so by the reduced mass the stretch of a bond to one of its atoms is too low, by up to about half where that atom is much the lighter. The layer is held still too, so the stretch of a heavy atom's bond to one of its light atoms can be several times too low. The layer's copies are spectators, and whatever the equation names is added to them. Every structure has that same count, which stay whole on the slab but are arranged anew, and its energy is taken against the layer alone, as its own search arranged it, which needn't be the lowest way. What is added can squeeze the spectators into the rest of a small cell, which can cost more than on a wide face at this coverage. Only a metal atom that is added, bare or in a complex, may bond to spectators, and not if one of its ligands is their like. Any other bond to one counts as another species, and so as another step. Whether such a layer would form, or last at a process's temperature, isn't tested here. Each reactant and product is at its lowest found, in a cell of its own with the whole layer. But H2* was sought by landing the free molecule, so a lower form may lie behind a barrier. A path may pass through such a form, and the values still count from the given one.", "the_layer_alone_in_rev-vdW-DF2": {"copies_by_their_bonds": {"N to 3 Mo": 5}}, "search": "The learned potential PET-MAD began 18 scans and 40 guesses with the bonds half made, tried tops in 112 further arrangements of the spectators, and refined the lowest. DFT tried 3 of its lowest paths, and a lower one may exist. Moves between sites, of the spectators too, are taken to be faster than the step.", "known_errors": ["Against 15 barriers of small molecules on Ru, Rh, Ir and NiAl, derived from measurements (three are those of functionals that match molecular beams, one of them RPBE), the mean absolute error was 0.41 eV (46% of the mean size) in rev-vdW-DF2, 0.50 (55%) in r²SCAN+rVV10, 0.35 (39%) in optB88-vdW and 0.16 (18%) in RPBE. On average rev-vdW-DF2 put the 7 from the gas 0.56 eV (77%) too low, the 5 splittings on the surface 0.29 eV (31%) too low and the 3 recombinations 0.28 eV (22%) too high. In rev-vdW-DF2, 29 differences between them of over 0.2 eV (0.87 on average) were 58% off, and 86% had the right sign. So rev-vdW-DF2 missed our pass mark (0.2 eV and 25%, with differences under 50% off and 85% right in sign). RPBE met it. Trends between faces are barely tested. No measured case had a halogen, a precursor or a large ligand, or was on Mo or a silicide.", "That check is of clean faces. Among spectators only two values were checked, water's binding among O on Ru and CO's barrier to burning among O on Rh (with 0.44 of a layer, against the measured 0.5), and the mean absolute error was 0.18 eV (20% of the mean size) in rev-vdW-DF2, 0.33 (37%) in r²SCAN+rVV10, 0.18 (21%) in optB88-vdW and 0.27 (30%) in RPBE. These are too few for a pass.", "A lower arrangement may exist. A fragment that is no step's reactant has seldom had such a start.", "Of 161 random states and tops on covered faces, a search twice as long from another seed found one lower by over 0.1 eV for 29 (18%), by 1.12 eV at most, and only a higher one for 25. It found one for 1 of the 2 that had none.", "In 14 random cases with no spin in the narrower cells, VASP's r²SCAN+rVV10 gave the saddles' heights over their two ends within 0.008 eV of this program's on average (1.0% of their mean size), and 0.04 eV at worst."], "outcome": "The top is a saddle that was converged on DFT's forces, with a negative curvature along its mode. DFT relaxations from its two sides gave the structures before and after it. Those could stop at 0.05 eV/Å, so either may be a shelf and no true minimum.", "top_above_the_reactants_eV": {"covered": {"rev-vdW-DF2": 0.06, "r²SCAN+rVV10": 0.05, "optB88-vdW": 0.08, "RPBE": 0.05, "range": "0.03 eV, of values near zero (0.03 eV without RPBE)"}, "clean": {"rev-vdW-DF2": 0.07, "r²SCAN+rVV10": 0.05, "optB88-vdW": 0.09, "RPBE": 0.07}}, "top_above_the_free_molecule_eV": {"covered": {"rev-vdW-DF2": -0.31, "r²SCAN+rVV10": -0.42, "optB88-vdW": -0.25, "RPBE": -0.02, "range": "0.40 eV, 160% of their mean size (0.17 eV without RPBE)", "signs": "too near zero to tell"}, "clean": {"rev-vdW-DF2": -0.33, "r²SCAN+rVV10": -0.45, "optB88-vdW": -0.27, "RPBE": -0.14}}, "top_above_the_products_eV": {"covered": {"rev-vdW-DF2": 1.22, "r²SCAN+rVV10": 1.34, "optB88-vdW": 1.21, "RPBE": 1.18, "range": "0.16 eV, 13% of their mean size (0.13 eV without RPBE)"}, "clean": {"rev-vdW-DF2": 1.08, "r²SCAN+rVV10": 1.18, "optB88-vdW": 1.08, "RPBE": 1.02}}, "reaction_energy_eV": {"covered": {"rev-vdW-DF2": -1.16, "r²SCAN+rVV10": -1.29, "optB88-vdW": -1.13, "RPBE": -1.14, "range": "0.16 eV, 14% of their mean size (0.16 eV without RPBE)", "signs": "agree"}, "clean": {"rev-vdW-DF2": -1.01, "r²SCAN+rVV10": -1.13, "optB88-vdW": -0.99, "RPBE": -0.95}}, "rise_of_the_top_from_the_clean_face_eV": {"rev-vdW-DF2": 0.02, "r²SCAN+rVV10": 0.02, "optB88-vdW": 0.01, "RPBE": 0.12, "range": "0.11 eV, of values near zero (0.01 eV without RPBE)", "signs": "too near zero to tell"}, "entrance": "PET-MAD pressed the molecule through the layer onto the slab and lifted it off in several ways, and DFT relaxed only the highest point of the lowest one or two, with the height of its centre held and springs that keep its bonds from stretching far, which can raise it. A point whose layer then moved by over 0.8 Å is passed over, so the easiest way in may be lower. It lay 6.1 Å from the slab, and at -0.04 eV against the free molecule in rev-vdW-DF2. So no clear barrier over the gas was seen, but the potential may hide one further in.", "rates": {"about": "By transition-state theory, at kT/h over the highest in free energy of the top and the two sides, with no tunnelling, diffusion or count of equivalent paths. Where two fragments meet, a constant is per site, and is to be multiplied by both coverages. The adsorbate's atoms vibrate harmonically on a rigid slab, with imaginary modes and those under 50 cm⁻¹ raised to that, which understates the entropy of what is loosely bound. They leave out the layer's own vibrations and the entropy of its arrangements.", "°C": [200, 300, 400], "forward": {"rev-vdW-DF2_zero_point_change_to_the_top_eV": -0.07, "rev-vdW-DF2_prefactor_over_the_top_at_300_°C_per_s": "6.6e+12", "log10_rate_constant_per_s": {"rev-vdW-DF2": [12.9, 12.9, 12.9], "r²SCAN+rVV10": [13.0, 13.0, 13.0], "optB88-vdW": [12.7, 12.8, 12.8], "RPBE": [13.0, 13.0, 13.0], "range": [0.3, 0.2, 0.2], "range_without_RPBE": [0.3, 0.2, 0.2]}}, "backward": {"rev-vdW-DF2_zero_point_change_to_the_top_eV": -0.07, "rev-vdW-DF2_prefactor_over_the_top_at_300_°C_per_s": "3.3e+13", "log10_rate_constant_per_s": {"rev-vdW-DF2": [1.2, 3.4, 5.0], "r²SCAN+rVV10": [-0.1, 2.4, 4.1], "optB88-vdW": [1.3, 3.5, 5.1], "RPBE": [1.5, 3.7, 5.3], "range": [1.6, 1.3, 1.2], "range_without_RPBE": [1.4, 1.1, 1.0]}}, "from_the_gas": {"about": "Of an ideal gas that is trapped at every collision, and then either leaves or takes this step, on 15 sites a nm². It assumes a free way to where the path begins, which may be a ready hole in the layer, so the real chance may be orders of magnitude lower.", "collisions_per_site_and_s_at_10_Pa": [57000.0, 52000.0, 48000.0], "log10_chance_per_collision_if_the_way_in_is_free": {"rev-vdW-DF2": [0.0, 0.0, 0.0], "r²SCAN+rVV10": [0.0, 0.0, 0.0], "optB88-vdW": [0.0, 0.0, -0.1], "RPBE": [-1.1, -1.1, -1.1], "range": [1.1, 1.1, 1.1], "range_without_RPBE": [0.0, 0.0, 0.1]}}}, "in_rev-vdW-DF2": {"apart": {"H2*": "H to 1 Mo (×2)", "H*": "H to 3 Mo"}, "along_the_path": {"before": {"eV_against_the_top_on_the_structures_mesh": -0.03, "parting_H1–H2_Å": 0.89, "bonded": "H to 1 Mo (×2)"}, "top": {"eV_against_the_top_on_the_structures_mesh": 0.0, "parting_H1–H2_Å": 1.05, "bonded": "H to 1 Mo (×2)"}, "after": {"eV_against_the_top_on_the_structures_mesh": -1.11, "parting_H1–H2_Å": 2.7, "bonded": "H to 3 Mo (×2)"}}, "at_the_top": {"bonds_to_the_slab_Å": {"H1–Mo(s)": [1.82], "H2–Mo(s)": [1.81]}, "bader_charge_e": -0.34, "bader_charges_e": {"H1": -0.16, "H2": -0.18}, "work_function_eV": {"the_layer_alone": 3.5, "with_it": 3.48}, "wavenumbers_cm-1": "712i 262 334 450 1619 1704", "to_the_nearest_spectators_Å": ["H1–H(l) 2.18", "H1–H(l) 2.56", "H2–H(l) 2.58"], "structure_Å": "H1 0.00 0.00 1.55; H2 -0.43 0.94 1.77; Mo(s) -0.29 0.84 -0.04; H(l) 1.11 -0.90 3.20; H(l) -1.63 -1.51 2.84; H(l) -1.89 2.56 3.14"}}, "notes": ["Some of the clean face's values are from a cell of another width."], "doubts": ["Some of these results are doubtful; see the notes after them."], "notes_on_the_results": {"doubts": ["In rev-vdW-DF2 1 of 5 starts of H2* didn't stay as they were. The lowest of those became 2 H*, 1.06 eV below the given state, which may be short-lived.", "On PET-MAD 8 of 56 starts of H2* broke up, so it may split where it reaches the slab, as most of those starts put it in a ready hole in the layer. Its state is only the lowest that stayed whole.", "On PET-MAD 17 of 40 starts of H2* on the clean face broke up, so it may split as it lands. Its state is only the lowest that stayed whole."]}, "run_times": ["a search for a fragment's layers with the learned potential PET-MAD (226 atoms): 4,236 s on 16 vCPUs (AMD EPYC).", "anneals by molecular dynamics, and relaxations with a learned potential, and not DFT (170 atoms): 142 s on one shared H100.", "relaxations with a learned potential, and not DFT (170 atoms): 2 s on one shared H100.", "rev-vdW-DF2 relaxation of a slab in our DFT code, 4 runs (170 atoms): 277 to 563 s each on 16 vCPUs (AMD EPYC).", "a run of our DFT code that needed more memory, 2 runs (170 to 172 atoms): 297 to 326 s each on 16 vCPUs (AMD EPYC).", "rev-vdW-DF2 single point on a slab in our DFT code, with a search for lower electronic states, 2 runs (170 to 172 atoms): 303 to 367 s each on 32 vCPUs (AMD EPYC).", "a search for a fragment's poses with the learned potential PET-MAD (102 atoms): 205 s on 16 vCPUs (AMD EPYC).", "a search for a step's saddles with the learned potential PET-MAD, 2 runs (102 to 172 atoms): 354 to 2,876 s each on 16 vCPUs (AMD EPYC).", "a search for a fragment's poses among spectators with the learned potential PET-MAD (172 atoms): 1,318 s on 16 vCPUs (Intel Xeon).", "rev-vdW-DF2 search for a saddle and its ends in our DFT code, with the learned potential PET-MAD choosing the steps (172 atoms): 4,124 s on 16 vCPUs (Intel Xeon).", "r²SCAN+rVV10 single point on a slab in our DFT code, with a search for lower electronic states, 2 runs (170 to 172 atoms): 345 to 1,200 s each on 16 vCPUs (AMD EPYC, Intel Xeon).", "optB88-vdW single point on a slab in our DFT code, with a search for lower electronic states, 2 runs (170 to 172 atoms): 108 to 139 s each on 16 vCPUs (AMD EPYC).", "RPBE single point on a slab in our DFT code, with a search for lower electronic states, 2 runs (170 to 172 atoms): 95 to 110 s each on 16 vCPUs (AMD EPYC).", "rev-vdW-DF2 single point on a slab in our DFT code, with a search for lower electronic states (170 atoms): 82 s on 16 vCPUs (AMD EPYC).", "rev-vdW-DF2 force constants of an adsorbate by finite differences in our DFT code (172 atoms): 573 s on 16 vCPUs (Intel Xeon)."]}